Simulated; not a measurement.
{"formula": "PdCuAg4", "space_group": "C2/m", "property": "electric field gradients and quadrupole couplings", "method": {"name": "r²SCAN", "program": "our DFT code", "known_error": "In our tests on 74 crystals, 83 quadrupole couplings of various elements lay typically 10% from the measured ones, and within 25% four times in five, though small ones can be far off."}, "notes": ["The gradients are for atoms at rest. Vzz is the tensor's principal value of largest size. A coupling is the size of eQVzz/h, for the isotope's tabulated quadrupole moment Q (Stone, IAEA, INDC(NDS)-0833, 2021). A site's number counts its element's sites in the structure's order.", "The gradient at Pd is what is left of large parts that cancel. In our repeats of gradients over 0.3 × 10²¹ V/m² that passed our other checks, our DFT code's and VASP's sizes differed by over a quarter at 3 of 36 sites of Pd and 12 of 55 of Pt."], "caution": "Some of these results are doubtful; see the notes after them.", "structure": {"cell": {"a": 4.889, "b": 8.503, "c": 4.886, "beta": 109.82}, "sites": [["Pd", "2a", 0, 0, 0], ["Cu", "2d", 0, 0.5, 0.5], ["Ag", "4g", 0, 0.3368, 0], ["Ag", "4h", 0, 0.1654, 0.5]], "relaxed_in": "r²SCAN", "starting_structure": "a calculated one from the Alexandria database"}, "values": {"sites": {"Pd": {"Vzz_1e21_V_per_m2": 0.96, "asymmetry": 0.66, "isotope": "105Pd", "quadrupole_coupling_size_MHz": 15.3, "highest_NQR_line_MHz": 4.28}, "Cu": {"Vzz_1e21_V_per_m2": -1.52, "asymmetry": 0.03, "Vzz_axis": "towards a neighbouring Pd", "isotope": "63Cu", "quadrupole_coupling_size_MHz": 8.06, "highest_NQR_line_MHz": 4.03}, "Ag1": {"Vzz_1e21_V_per_m2": 2.58, "asymmetry": 0.01}, "Ag2": {"Vzz_1e21_V_per_m2": -2.14, "asymmetry": 0.47}}}, "ground_state": {"method": "r²SCAN", "program": "our DFT code", "energy_above_hull_meV_per_atom": 64, "magnetic_order": "none"}, "notes_on_the_results": {"notes": ["At Cu, a coarser mesh of k-points changes the gradient by 6%.", "By Löwdin's projections, Cu's d orbitals hold 9.85 electrons, and dxy + dx²−y² − (dxz + dyz)/2 − dz² is 0.00, with z along the axis of Vzz. These counts move charge from anions to cations, so they compare only between sites with like neighbours, and to about 0.03 electron. A positive imbalance makes Vzz more positive, but uneven p orbitals, which aren't counted, often outweigh it.", "At Pd, Ag1 and Ag2, a coarser mesh of k-points may change the gradient by up to a quarter, or by 0.04 × 10²¹ V/m² where it is small."]}, "run_times": {"this_property": ["Our DFT code, r²SCAN single point with electric field gradients, 2 runs (6 atoms): 17 s (13×13×13 k-mesh) and 45 s (4,500 k-points) on 16 vCPUs.", "Our DFT code, r²SCAN single point (6 atoms, 10×10×10 k-mesh): 31 s on 4 vCPUs (AMD EPYC).", "Together these used 19 vCPU-minutes."]}}